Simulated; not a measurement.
{"material": "I4/mmm WSi₂(110) on Fddd TiGe₂(010)", "family": "joints between two conductors", "design": {"substrate": "TiGe2", "film": "WSi2", "fit": 1}, "method": "One abrupt interface between two stoichiometric slabs in vacuum, at 0 K, with the film strained to the substrate. Indices are on the axes of each space group's standard setting. Each crystal was relaxed beforehand in r²SCAN+rVV10 in VASP. The learned potential PET-MAD ranked its faces and endings, and with D3 chose the arrangement, and but for magnetic metals and some other magnets set the film's thinning and inner displacements and each slab's far face, which DFT holds as they are. r²SCAN+rVV10 in our DFT code (PAW, 480 eV, dipole correction) relaxed up to 6 Å on each side of the interface, and the same atoms of each slab alone, for up to three pairs of endings. The values are those of the pair with the highest work of separation less the cost of its two cuts, which is the potential's less what the bare slabs gain in DFT.", "check_against_measurements": {"summary": "The works were compared with published values for 30 pairs. The 6 pairs of solid elements, whose values rest on estimated surface energies, were 0.27 J/m² off (root mean square), but the 24 of a metal on a carbide, nitride or boride, mostly measured as liquid drops and then raised by 28% (the median by which the solid metals' calculated surface energies exceed their liquids' measured surface tensions), were 1.3 J/m² too high on average, and their differences hardly beat predicting none (1.15 against 1.26 J/m²). The work functions of 41 faces, nearly all of elements, were 0.31 eV off, and 0.11 eV too low on average. Works between other compounds, and the distance, are unchecked. About a fifth of the library was added after this comparison: most of its magnets, ordered alloys and semimetals, every crystal of over 24 atoms, and those with Pr, Nd or a noble gas.", "properties": {"work of separation": {"bar": "missed, with an error in a change of 1.18 J/m², against a bar of 0.45 and 1.44 for predicting no change", "least_change_taken_as_resolved": "1.45 J/m²"}, "contact potential": {"bar": "missed, with an error in a change of 0.41 eV, against a bar of 0.30 and 0.82 for predicting no change", "least_change_taken_as_resolved": "0.45 eV"}}}, "warnings": ["Nothing tests how far the two crystals would react in time, or whether this interface could be grown. Other faces, endings or oxygen contents can give very different values."], "substrate": {"formula": "TiGe2", "space_group": "Fddd", "lattice_lengths_A": [5.016, 8.589, 8.74], "face": "(010)", "cells_in_the_ending": 1, "outer_planes_before_relaxing": "Ge, Ti at 0.7 Å, Ge at 1.4 Å, Ge at 2.1 Å", "on_the_relaxed_bare_face": "each element's outermost atom lies at a depth of 0.0 Å for Ge and 0.7 Å for Ti", "bare_work_function_eV": 4.67}, "film": {"formula": "WSi2", "space_group": "I4/mmm", "lattice_lengths_A": [3.204, 3.204, 7.795], "face": "(110)", "cells_in_the_ending": 1, "outer_planes_before_relaxing": "WSi₂, WSi₂ at 2.3 Å", "on_the_relaxed_bare_face": "each element's outermost atom lies at a depth of 0.0 Å for Si and 0.2 Å for W", "note": "The lattice lengths are the unstrained crystal's, and the bare levels the strained film's.", "bare_work_function_eV": 4.35}, "fit": "4 cells of WSi₂(110) on 3 of TiGe₂(010), with [1-1-1] along [30-1], in 65.8 Å² and 126 atoms; the film is strained by −3.5% and −3.5% in the plane and +0.9% along its normal", "values": {"work_of_separation_J_per_m2": 2.5, "shortest_distance_across_A": 2.46, "contact_potential_eV": -0.32}, "standard_errors": {}, "definitions": {"work_of_separation_J_per_m2": "The energy to part the interface into two relaxed slabs, with the film still strained.", "shortest_distance_across_A": "The shortest distance between an atom of the substrate and one of the film.", "contact_potential_eV": "The film's work function less the substrate's, on the bare faces that join."}, "search": ["the learned potential PET-MAD, with D3's dispersion, relaxed 32 placings, and has a work of separation of 2.91 J/m² for this one", "TiGe₂ ends, before relaxing and in one cell of its face, in Ge, Ti at 0.7 Å, Ge at 1.4 Å, Ge at 2.1 Å", "WSi₂ ends, before relaxing and in one cell of its face, in WSi₂, WSi₂ at 2.3 Å"], "other_endings": [], "bonding": "shortest distance across 2.46 Å (Si–Ge, the film's atom first); contacts within 1.17 times their covalent radii and 0.7 Å of both atoms' shortest: Si–Ge 6.1 per nm² at 2.46–2.60 Å, W–Ge 6.1 per nm² at 2.52–2.65 Å, Si–Ti 7.6 per nm² at 2.68–2.94 Å, W–Ti 4.6 per nm² at 2.87–3.21 Å", "structure": {"cell_A": [[7.523, 4.37, 0.0], [-7.523, 4.37, 0.0], [0.0, 0.0, 38.4]], "symbols": "Ge Ti Ge Ge Ti Ge Ge Ti Ge Ge Ti Ge Ge Ti Ge Ge Ti Ge Ge Ti Ge Ge Ti Ge Ge Ti Ge Ge Ti Ge Ge Ti Ge Ge Ti Ge Ge Ti Ge Ge Ti Ge Ge Ti Ge Ge Ti Ge Ge Ti Ge Ge Ti Ge W Si Si W Si Si W Si Si W Si Si W Si Si W Si Si W Si Si W Si Si W Si Si W Si Si W Si Si W Si Si W Si Si W Si Si W Si Si W Si Si W Si Si W Si Si W Si Si W Si Si W Si Si W Si Si W Si Si W Si Si", "substrate_atoms": 54, "positions_from_the_learned_potential_A": [[1.27, 6.56, 6.57], [-2.5, 4.37, 7.29], [-1.24, 6.55, 7.79], [0.0, 4.36, 8.4], [1.25, 6.55, 9.34], [-2.51, 4.37, 10.02], [-1.26, 6.56, 10.66], [-0.0, 4.37, 11.38], [1.25, 6.55, 12.12], [-2.51, 4.37, 12.84], [-1.26, 6.57, 13.59], [-0.01, 4.34, 14.25], [1.23, 6.52, 14.96], [-2.5, 4.38, 15.62], [-3.77, 2.23, 16.33], [-0.25, 4.72, 16.85], [1.48, 6.42, 17.89], [-2.64, 4.28, 18.21], [-3.75, 6.56, 6.57], [-7.52, 4.37, 7.29], [1.26, 2.18, 7.79], [-5.01, 4.36, 8.4], [-3.76, 6.55, 9.34], [-7.52, 4.37, 10.02], [1.25, 2.19, 10.66], [-5.02, 4.37, 11.38], [-3.76, 6.55, 12.12], [0.0, 0.0, 12.84], [1.26, 2.19, 13.54], [-5.01, 4.35, 14.27], [3.74, 2.2, 14.97], [-7.46, 4.36, 15.57], [-1.54, 6.87, 16.48], [-5.08, 4.37, 17.07], [3.73, 2.2, 17.82], [-0.15, 8.49, 18.12], [-1.24, 2.19, 6.57], [2.51, 4.37, 7.29], [-3.75, 2.18, 7.79], [5.02, 4.36, 8.4], [-1.25, 2.18, 9.34], [2.51, 4.37, 10.02], [3.76, 6.56, 10.66], [5.02, 4.37, 11.38], [-1.25, 2.18, 12.12], [2.51, 4.37, 12.84], [3.76, 6.54, 13.56], [5.0, 4.38, 14.26], [-1.3, 2.13, 15.03], [2.49, 4.36, 15.75], [1.22, 2.12, 16.28], [4.4, 4.73, 17.79], [-1.18, 2.18, 17.85], [1.52, 3.67, 18.21], [0.5, 5.3, 31.63], [3.03, 5.3, 31.83], [-2.03, 5.3, 31.83], [-3.26, 5.3, 29.39], [-0.76, 5.3, 29.47], [1.76, 5.3, 29.47], [0.5, 5.3, 27.17], [3.01, 5.3, 27.17], [-2.01, 5.3, 27.17], [-3.26, 5.3, 24.9], [-0.75, 5.3, 24.9], [1.76, 5.3, 24.9], [0.51, 5.3, 22.65], [3.01, 5.31, 22.6], [-2.0, 5.3, 22.62], [0.5, 3.1, 20.45], [-0.73, 5.31, 20.31], [1.76, 5.29, 20.35], [-3.26, 3.11, 31.63], [-0.73, 3.11, 31.83], [1.73, 7.48, 31.83], [0.5, 7.49, 29.39], [-4.52, 3.12, 29.47], [-2.0, 3.11, 29.47], [-3.26, 3.11, 27.17], [-0.75, 3.11, 27.17], [1.76, 7.48, 27.17], [0.5, 7.48, 24.9], [-4.51, 3.11, 24.89], [-2.01, 3.11, 24.9], [-3.26, 3.12, 22.63], [-0.76, 3.12, 22.64], [1.77, 7.49, 22.6], [4.26, 5.3, 20.35], [-4.51, 3.14, 20.23], [-1.99, 3.12, 20.32], [4.26, 3.11, 31.63], [-0.73, 7.48, 31.83], [1.73, 3.11, 31.83], [0.5, 3.12, 29.39], [3.0, 3.12, 29.47], [-2.0, 7.48, 29.47], [4.26, 3.11, 27.17], [-0.75, 7.48, 27.17], [1.76, 3.11, 27.17], [0.5, 3.12, 24.9], [3.01, 3.12, 24.9], [-2.0, 7.48, 24.9], [4.26, 3.12, 22.65], [-0.76, 7.49, 22.61], [1.76, 3.11, 22.63], [-3.25, 5.32, 20.44], [3.01, 3.1, 20.37], [-2.02, 7.47, 20.28], [0.5, 0.93, 31.63], [-4.49, 5.3, 31.83], [5.49, 5.3, 31.83], [4.26, 5.3, 29.39], [-0.76, 0.93, 29.47], [-5.76, 5.3, 29.47], [0.5, 0.93, 27.17], [-4.51, 5.3, 27.17], [5.52, 5.3, 27.17], [4.26, 5.3, 24.9], [-0.75, 0.93, 24.9], [-5.77, 5.3, 24.9], [0.5, 0.93, 22.65], [-4.53, 5.3, 22.63], [5.52, 5.3, 22.59], [0.49, 7.48, 20.4], [-0.74, 0.93, 20.29], [-5.76, 5.3, 20.33]], "relaxed_positions_A": [[1.27, 6.56, 6.57], [-2.5, 4.37, 7.29], [-1.24, 6.55, 7.79], [0.0, 4.36, 8.4], [1.25, 6.55, 9.34], [-2.51, 4.37, 10.02], [-1.26, 6.56, 10.66], [-0.0, 4.37, 11.38], [1.25, 6.55, 12.12], [-2.51, 4.37, 12.84], [-1.27, 6.57, 13.64], [-0.01, 4.36, 14.28], [1.25, 6.54, 15.0], [-2.5, 4.38, 15.67], [-3.75, 2.23, 16.34], [-0.2, 4.61, 16.92], [1.49, 6.44, 17.97], [-2.61, 4.32, 18.26], [-3.75, 6.56, 6.57], [-7.52, 4.37, 7.29], [1.26, 2.18, 7.79], [-5.01, 4.36, 8.4], [-3.76, 6.55, 9.34], [-7.52, 4.37, 10.02], [1.25, 2.19, 10.66], [-5.02, 4.37, 11.38], [-3.76, 6.55, 12.12], [0.0, 0.0, 12.84], [1.25, 2.19, 13.58], [-5.02, 4.38, 14.28], [3.76, 2.21, 14.98], [-7.47, 4.38, 15.62], [-1.46, 6.8, 16.53], [-5.07, 4.38, 17.11], [3.76, 2.2, 17.87], [-0.13, 8.48, 18.17], [-1.24, 2.19, 6.57], [2.51, 4.37, 7.29], [-3.75, 2.18, 7.79], [5.02, 4.36, 8.4], [-1.25, 2.18, 9.34], [2.51, 4.37, 10.02], [3.76, 6.56, 10.66], [5.02, 4.37, 11.38], [-1.25, 2.18, 12.12], [2.51, 4.37, 12.84], [3.75, 6.55, 13.59], [5.01, 4.39, 14.28], [-1.27, 2.16, 15.02], [2.5, 4.37, 15.75], [1.22, 2.15, 16.33], [4.46, 4.69, 17.77], [-1.19, 2.18, 17.92], [1.66, 3.75, 18.3], [0.49, 5.29, 31.73], [3.02, 5.3, 31.93], [-2.04, 5.29, 31.93], [-3.27, 5.3, 29.5], [-0.77, 5.3, 29.57], [1.75, 5.3, 29.57], [0.49, 5.3, 27.27], [3.0, 5.3, 27.27], [-2.02, 5.29, 27.27], [-3.27, 5.3, 24.98], [-0.76, 5.29, 24.99], [1.74, 5.29, 24.98], [0.5, 5.29, 22.71], [3.01, 5.3, 22.65], [-2.01, 5.29, 22.69], [0.49, 3.09, 20.5], [-0.73, 5.29, 20.42], [1.73, 5.29, 20.39], [-3.27, 3.11, 31.73], [-0.74, 3.11, 31.93], [1.72, 7.48, 31.93], [0.49, 7.48, 29.5], [-4.53, 3.11, 29.57], [-2.01, 3.11, 29.57], [-3.27, 3.11, 27.27], [-0.76, 3.11, 27.27], [1.74, 7.48, 27.27], [0.49, 7.48, 24.98], [-4.52, 3.11, 24.98], [-2.02, 3.11, 24.98], [-3.27, 3.11, 22.69], [-0.78, 3.1, 22.69], [1.75, 7.47, 22.68], [4.25, 5.28, 20.34], [-4.53, 3.14, 20.27], [-2.0, 3.11, 20.32], [4.25, 3.11, 31.73], [-0.74, 7.48, 31.93], [1.72, 3.11, 31.93], [0.49, 3.11, 29.5], [2.99, 3.11, 29.57], [-2.01, 7.48, 29.57], [4.25, 3.11, 27.27], [-0.76, 7.48, 27.27], [1.74, 3.11, 27.27], [0.49, 3.11, 24.98], [3.0, 3.11, 24.99], [-2.02, 7.48, 24.98], [4.25, 3.12, 22.7], [-0.76, 7.48, 22.7], [1.74, 3.1, 22.69], [-3.25, 5.31, 20.49], [3.01, 3.07, 20.39], [-2.02, 7.45, 20.38], [0.49, 0.92, 31.73], [-4.5, 5.3, 31.93], [5.48, 5.29, 31.93], [4.25, 5.3, 29.5], [-0.77, 0.93, 29.57], [-5.77, 5.3, 29.57], [0.49, 0.93, 27.27], [-4.52, 5.3, 27.27], [5.5, 5.29, 27.27], [4.25, 5.3, 24.98], [-0.77, 0.92, 24.98], [-5.79, 5.29, 24.99], [0.48, 0.92, 22.71], [-4.53, 5.29, 22.71], [5.5, 5.3, 22.63], [0.48, 7.47, 20.46], [-0.74, 0.93, 20.31], [-5.77, 5.29, 20.43]], "largest_force_eV_per_A": 0.059}, "run_times": ["structure search with the learned potential PET-MAD and D3 (126 atoms): 113 s on 16 vCPUs (Intel Xeon).", "r²SCAN+rVV10 relaxation of a slab in our DFT code, 3 runs (54 to 126 atoms): 34 to 146 s each on 16 vCPUs (AMD EPYC).", "r²SCAN+rVV10 single point of a slab in our DFT code, 3 runs (54 to 126 atoms): 31 to 191 s each on 16 vCPUs (AMD EPYC)."]}